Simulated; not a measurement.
{"material": "amorphous SiO₂/largely crystalline HfO₂ with an oxide layer of Na", "family": "dipole layers between amorphous silica and largely crystalline hafnia", "design": {"dopant": "Na", "codopant": null, "share": 50}, "added_cations_1e14_per_cm2": {"Na": 7.26}, "method": "Learned potentials made this structure. NEP89 quenched the two films, and PET-MAD relaxed them, and then, with every mass set to 25 u, melted the middle of the stack at 5000 K, held it at 3200 K for 4.5 ps, cooled it to 1400 K in 9 ps and then to 100 K, and relaxed it. r²SCAN at 500 eV (PAW, Γ point, dipole correction) then relaxed it for up to 12 steps, towards 0.12 eV/Å. Atoms tagged 0 stayed where the potentials put them, and those tagged 2 moved as one body. The undoped stacks' and crystalline oxides' values were calculated beforehand in the DFT code, with the same PAW files. A threshold shift is the vacuum step of a blank, which is the same stack with a layer of HfO₂, less this stack's.", "check_against_measurements": "This method missed its check: for six elements, differences between mean shifts were 0.32 V off, where 0.25 was allowed and predicting no change gives 0.44. That supports a large change's direction, and not its size. The other quantities are unchecked. No measured shift was compared for Na.", "limits": "There is no silicon channel, gate metal or fixed charge, and the layer was put at the interface by hand. The potentials have no explicit long-range electrostatics. PET-MAD's energies favour large dipoles more than r²SCAN's do, so it probably exaggerates differences between layers. The slab's free faces can set its gap. The melt's height is fixed by an assumed volume for each oxide, which the added thickness mostly repeats.", "note": "This is one small glass. Its step scatters from glass to glass by 0.6 to 1.2 V, depending on the layer, so only the mean of many is a prediction. A state's shares are as the DFT code divides it among the atoms, and another division would give other shares.", "zero_of_the_shifts": "The blank only adds HfO₂ to HfO₂, which should shift nothing, yet its vacuum step lies 0.26 ± 0.05 V from that of the stack with no layer, for an unknown cause. So the zero of these shifts is unsure by about that much, and those from the blank were mostly more negative than the measured ones.", "threshold_shift_of_all_cells_V": {"mean": -1.595, "standard_error": 0.097, "cells": 127, "mean_from_the_stack_with_no_layer": -1.33}, "r2SCAN": {"vacuum_step_hafnia_less_silica_eV": 0.403, "slab_gap_eV": 3.851, "highest_filled_state_shares": {"Si": 0.0, "O": 0.95, "Hf": 0.05, "Na": 0.0}, "lowest_empty_state_shares": {"Si": 0.19, "O": 0.69, "Hf": 0.02, "Na": 0.1}, "threshold_shift_V": -2.545, "largest_force_left_eV_per_angstrom": 0.079, "dopants": {"Na": {"effective_coordination_number": 4.09, "oxygen_bond_angstrom": 2.385, "share_of_its_oxygens_on_Si": 0.5, "share_of_its_oxygens_on_Hf": 0.73}}, "Si_O_Si_bridges": 44, "oxygens_on_one_Si": 8, "O_O_bonds": 0}, "structure_from_the_learned_potentials": {"cell_angstrom": [10.5, 10.5, 28.0], "elements": "Si Si O O O Si O Si Si O O Si O O Si O O O O O O Si O O Si Si Si Si O O O Si O O O O Si O Si O O O O O Si O O O Si O O Si O Si O O Si O O O Si O Si O O O O O Si O Si O Hf O Hf O O O O O O O O O Hf Hf Hf Hf O O O O O O O Hf Hf Hf O O O O O Hf Hf O O O O Hf O Hf O O O Hf O Hf Hf O Hf O O Hf O O O O Hf Hf Hf O Hf O O O O O Hf O Hf O O O O Na Na Na Na O Na Na O O Na Na", "tags": "110100111011100001001011010000100110001000000011011111000101111100111011111111111121212121222112112221222221222212122122121212212121112121111222111111111111", "positions_angstrom": [[8.621, 5.145, 13.07], [5.709, 7.508, 9.418], [6.332, 1.3, 5.131], [3.468, 4.027, 11.013], [5.314, 8.679, 8.339], [4.929, 1.329, 5.985], [4.486, 1.768, 11.625], [7.597, 3.66, 10.435], [1.948, 9.567, 13.357], [9.841, 3.925, 6.858], [5.988, 3.886, 10.523], [8.64, 1.127, 11.709], [0.913, 3.624, 11.383], [1.359, 10.039, 5.378], [8.41, 9.022, 7.325], [3.289, 8.158, 5.558], [5.456, 6.79, 6.355], [8.468, 4.432, 11.576], [3.045, 9.826, 7.571], [9.927, 9.384, 6.896], [4.447, 6.642, 9.971], [8.284, 3.799, 7.32], [2.104, 1.477, 10.332], [10.128, 1.387, 11.087], [10.483, 0.13, 6.023], [9.851, 7.887, 12.641], [7.74, 1.018, 5.906], [6.879, 6.454, 7.049], [4.402, 2.863, 6.065], [0.426, 1.409, 6.893], [2.911, 10.147, 12.106], [3.821, 6.833, 6.337], [3.861, 0.31, 5.295], [5.223, 3.9, 13.009], [4.712, 6.345, 14.117], [8.003, 7.577, 6.72], [0.567, 2.962, 7.285], [3.082, 6.84, 7.816], [0.745, 2.362, 10.393], [7.867, 2.301, 6.892], [8.279, 9.181, 8.917], [9.19, 0.723, 5.152], [6.716, 6.516, 8.668], [3.444, 5.372, 5.711], [4.472, 10.071, 8.344], [1.948, 3.514, 6.71], [6.056, 4.346, 15.312], [4.214, 10.432, 9.9], [2.856, 9.693, 5.941], [9.763, 6.308, 12.994], [7.681, 2.087, 10.825], [3.36, 5.79, 9.007], [6.55, 8.191, 10.634], [5.756, 5.136, 13.977], [8.104, 3.951, 8.912], [0.556, 2.949, 8.903], [3.469, 4.04, 6.66], [0.821, 8.572, 12.63], [7.447, 10.14, 6.687], [7.082, 0.467, 15.749], [4.822, 3.398, 11.546], [5.66, 9.264, 13.504], [2.054, 4.804, 11.342], [2.094, 5.685, 12.613], [3.98, 4.497, 8.166], [5.157, 0.792, 7.519], [2.015, 5.606, 9.878], [8.004, 10.165, 11.31], [3.333, 0.752, 11.018], [7.414, 4.981, 6.624], [8.077, 8.806, 10.456], [9.225, 7.927, 11.118], [7.663, 6.704, 18.731], [9.008, 8.686, 13.765], [7.846, 2.052, 18.702], [2.464, 0.77, 17.777], [6.443, 8.246, 18.75], [5.897, 5.592, 18.894], [4.011, 4.812, 17.336], [9.381, 7.95, 19.158], [0.022, 6.552, 16.368], [9.66, 2.685, 19.243], [2.471, 9.632, 22.86], [1.1, 8.88, 17.358], [2.469, 2.948, 21.335], [0.764, 3.917, 18.607], [5.968, 8.197, 21.34], [7.369, 9.74, 14.312], [4.219, 6.794, 20.854], [5.993, 2.799, 19.19], [9.47, 9.629, 22.865], [7.719, 9.316, 21.047], [2.468, 1.572, 22.807], [7.88, 0.208, 18.212], [2.464, 2.975, 19.244], [4.221, 0.283, 22.432], [6.304, 9.805, 17.363], [9.29, 4.934, 16.409], [2.469, 6.823, 22.81], [0.719, 9.316, 21.044], [0.722, 6.795, 20.853], [4.371, 9.874, 16.127], [0.719, 4.066, 21.042], [5.969, 2.949, 21.335], [7.72, 0.282, 22.433], [2.467, 4.381, 22.861], [7.718, 6.796, 20.854], [1.902, 5.623, 18.616], [4.218, 1.545, 20.851], [7.72, 5.532, 22.433], [0.722, 1.544, 20.849], [9.47, 2.948, 21.334], [9.702, 5.366, 18.521], [5.971, 4.377, 22.864], [6.665, 8.442, 15.786], [4.219, 5.532, 22.435], [7.721, 1.544, 20.85], [4.717, 8.192, 15.054], [0.72, 5.532, 22.432], [9.47, 6.819, 22.807], [3.042, 9.365, 17.667], [4.22, 4.066, 21.046], [3.973, 7.516, 16.977], [9.47, 8.198, 21.338], [2.607, 8.035, 19.211], [4.222, 9.319, 21.043], [9.469, 1.568, 22.803], [9.053, 4.238, 14.353], [2.47, 8.199, 21.337], [4.028, 1.747, 18.617], [0.72, 0.283, 22.431], [4.768, 10.351, 18.599], [3.916, 6.283, 18.6], [8.408, 1.122, 13.296], [5.969, 9.626, 22.869], [4.906, 2.331, 16.965], [9.47, 4.379, 22.862], [0.336, 3.6, 16.725], [5.866, 4.16, 17.298], [7.891, 3.263, 17.117], [0.559, 7.164, 18.328], [5.97, 1.566, 22.802], [7.72, 4.066, 21.044], [5.967, 6.818, 22.81], [7.13, 5.754, 13.327], [3.328, 1.307, 15.517], [3.595, 7.248, 12.21], [0.006, 8.835, 15.516], [1.88, 6.096, 14.78], [1.364, 0.232, 14.252], [0.356, 0.255, 18.915], [7.286, 2.505, 14.933], [2.882, 8.477, 14.131], [7.589, 5.885, 16.923], [10.465, 2.122, 14.472], [5.776, 10.287, 11.579]]}, "structure_after_r2SCAN": {"cell_angstrom": [10.5, 10.5, 28.0], "elements": "Si Si O O O Si O Si Si O O Si O O Si O O O O O O Si O O Si Si Si Si O O O Si O O O O Si O Si O O O O O Si O O O Si O O Si O Si O O Si O O O Si O Si O O O O O Si O Si O Hf O Hf O O O O O O O O O Hf Hf Hf Hf O O O O O O O Hf Hf Hf O O O O O Hf Hf O O O O Hf O Hf O O O Hf O Hf Hf O Hf O O Hf O O O O Hf Hf Hf O Hf O O O O O Hf O Hf O O O O Na Na Na Na O Na Na O O Na Na", "tags": "110100111011100001001011010000100110001000000011011111000101111100111011111111111121212121222112112221222221222212122122121212212121112121111222111111111111", "positions_angstrom": [[8.852, 5.147, 12.953], [5.745, 7.531, 9.435], [6.332, 1.3, 5.131], [3.599, 4.118, 10.924], [5.314, 8.679, 8.339], [4.929, 1.329, 5.985], [4.575, 1.865, 11.6], [7.71, 3.62, 10.442], [2.092, 9.588, 13.29], [9.841, 3.925, 6.858], [6.128, 3.921, 10.569], [8.801, 1.129, 11.64], [1.073, 3.589, 11.397], [1.359, 10.039, 5.378], [8.41, 9.022, 7.325], [3.289, 8.158, 5.558], [5.456, 6.79, 6.355], [8.699, 4.311, 11.521], [3.045, 9.826, 7.571], [9.927, 9.384, 6.896], [4.474, 6.667, 9.968], [8.284, 3.799, 7.32], [2.249, 1.542, 10.208], [10.274, 1.349, 10.994], [10.483, 0.13, 6.023], [10.073, 7.885, 12.519], [7.74, 1.018, 5.906], [6.879, 6.454, 7.049], [4.402, 2.863, 6.065], [0.426, 1.409, 6.893], [3.011, 10.279, 12.082], [3.821, 6.833, 6.337], [3.861, 0.31, 5.295], [5.275, 4.019, 13.008], [4.995, 6.492, 14.009], [8.003, 7.577, 6.72], [0.567, 2.962, 7.285], [3.082, 6.84, 7.816], [0.866, 2.37, 10.365], [7.867, 2.301, 6.892], [8.279, 9.181, 8.917], [9.19, 0.723, 5.152], [6.716, 6.516, 8.668], [3.444, 5.372, 5.711], [4.472, 10.071, 8.344], [1.948, 3.514, 6.71], [6.44, 4.493, 15.17], [4.31, 10.475, 9.892], [2.856, 9.693, 5.941], [9.984, 6.297, 12.788], [7.778, 2.024, 10.747], [3.378, 5.801, 9.029], [6.616, 8.202, 10.636], [5.999, 5.252, 13.865], [8.104, 3.951, 8.912], [0.556, 2.949, 8.903], [3.469, 4.04, 6.66], [1.052, 8.554, 12.472], [7.447, 10.14, 6.687], [7.443, 0.578, 15.61], [4.919, 3.488, 11.549], [5.94, 9.452, 13.372], [2.164, 4.813, 11.376], [2.276, 5.604, 12.702], [3.98, 4.497, 8.166], [5.157, 0.792, 7.519], [2.04, 5.648, 9.925], [8.151, 10.149, 11.33], [3.442, 0.839, 10.983], [7.414, 4.981, 6.624], [8.155, 8.794, 10.462], [9.375, 7.946, 11.015], [8.083, 6.875, 18.58], [9.259, 8.681, 13.657], [8.262, 2.211, 18.557], [2.828, 0.969, 17.656], [6.846, 8.407, 18.612], [6.311, 5.757, 18.736], [4.444, 5.1, 17.079], [9.789, 8.123, 18.983], [0.457, 6.676, 16.229], [10.087, 2.848, 19.061], [2.909, 9.823, 22.689], [1.452, 9.057, 17.219], [2.907, 3.139, 21.164], [1.192, 4.081, 18.451], [6.406, 8.388, 21.169], [7.673, 9.845, 14.168], [4.657, 6.985, 20.683], [6.41, 2.969, 19.014], [9.908, 9.819, 22.694], [8.157, 9.507, 20.877], [2.906, 1.763, 22.636], [8.248, 0.375, 18.05], [2.915, 3.188, 19.071], [4.659, 0.474, 22.261], [6.672, 9.952, 17.22], [9.697, 5.087, 16.273], [2.908, 7.014, 22.639], [1.157, 9.506, 20.874], [1.16, 6.986, 20.682], [4.647, 10.084, 15.914], [1.157, 4.257, 20.871], [6.407, 3.14, 21.164], [8.158, 0.472, 22.262], [2.905, 4.572, 22.69], [8.156, 6.987, 20.683], [2.338, 5.793, 18.428], [4.656, 1.736, 20.68], [8.158, 5.723, 22.262], [1.16, 1.735, 20.678], [9.908, 3.139, 21.163], [10.13, 5.527, 18.38], [6.409, 4.568, 22.693], [6.953, 8.576, 15.637], [4.657, 5.723, 22.264], [8.159, 1.735, 20.679], [5.003, 8.386, 14.899], [1.158, 5.722, 22.261], [9.908, 7.01, 22.636], [3.378, 9.565, 17.489], [4.658, 4.257, 20.876], [4.361, 7.746, 16.827], [9.908, 8.389, 21.168], [3.014, 8.214, 19.039], [4.661, 9.509, 20.872], [9.908, 1.759, 22.632], [9.302, 4.312, 14.263], [2.909, 8.39, 21.166], [4.434, 1.912, 18.48], [1.158, 0.474, 22.26], [5.142, 10.51, 18.409], [4.333, 6.494, 18.434], [8.637, 1.207, 13.22], [6.407, 9.817, 22.698], [5.254, 2.54, 16.821], [9.908, 4.57, 22.691], [0.771, 3.755, 16.563], [6.259, 4.34, 17.164], [8.292, 3.44, 16.978], [0.979, 7.329, 18.198], [6.409, 1.757, 22.631], [8.158, 4.257, 20.874], [6.405, 7.008, 22.639], [7.348, 5.774, 13.084], [3.629, 1.551, 15.426], [3.673, 7.232, 12.22], [0.271, 8.851, 15.424], [2.497, 5.995, 14.986], [1.416, 0.187, 14.2], [0.745, 0.432, 18.75], [7.618, 2.621, 14.874], [3.112, 8.557, 14.026], [8.025, 6.083, 16.759], [10.66, 2.123, 14.512], [5.955, 10.509, 11.497]]}, "run_times": ["melt and quench of 2 cells with the learned potential PET-MAD, 64 runs (156 atoms): 2,113 to 5,849 s each on 4 vCPUs (AMD EPYC, Intel Xeon).", "r²SCAN relaxation, 127 runs (156 atoms): 108 to 734 s each on 16 vCPUs (AMD EPYC, Intel Xeon).", "HSE06 single point, 4 runs (156 atoms): 373 to 751 s each on 16 vCPUs (AMD EPYC, Intel Xeon)."]}